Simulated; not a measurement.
{"formula": "La3SbS6", "space_group": "Cmc2_1", "property": "surface energy and band edges", "of": {"face": "(1 1 0)", "termination": "S, with La at 0.18 Å and S at 0.52 Å beneath it as cut"}, "method": {"name": "r²SCAN+rVV10 on a slab", "program": "dft"}, "notes": ["The cut breaks 9.6 La–S (2.91 to 2.93 Å) bonds per nm², for the two new faces together.", "The slab is bare and stoichiometric. A learned potential (PET-OMat) chose its cut and starting positions, from which r²SCAN+rVV10 relaxed it.", "The values leave out spin–orbit coupling.", "The remaining notes are on the crystal's structure and ground state.", "The gap in r²SCAN+rVV10 is typically 20 to 30% too narrow, by our tests."], "caution": "Some of these results are doubtful; see the notes after them.", "structure": {"cell": {"a": 11.065, "b": 13.846, "c": 7.078}, "sites": [["La", "4a", 0, 0.0998, 0], ["La", "8b", 0.186, 0.3979, 0.0814], ["Sb", "4a", 0, 0.326, 0.6091], ["S", "4a", 0, 0.2699, 0.2306], ["S", "4a", 0, 0.4849, 0.8358], ["S", "8b", 0.162, 0.2412, 0.7846], ["S", "8b", 0.1638, 0.024, 0.2892]], "relaxed_in": "r²SCAN+rVV10", "starting_structure": "a calculated one from the Alexandria database", "slab": {"atoms": 40, "thickness_A": 17.3, "surface_cell": {"a": 7.08, "b": 8.86, "gamma": 90.0}}}, "values": {"surface_energy_J_per_m2": null, "ionisation_energy_eV": null, "electron_affinity_eV": null}, "ground_state": {"method": "r²SCAN+rVV10", "program": "dft", "energy_above_hull_meV_per_atom": 49, "magnetic_order": "none"}, "notes_on_the_results": {"notes": ["More than 3.5 Å below the face, neighbouring atoms move 0.6 Å against each other as the slab relaxes, so it may no longer be a piece of this crystal. So its figures are unreliable, and none is given as a value."], "on_the_method": {"known_error": "None applies, since it gives no value."}}, "run_times": {"this_property": ["The learned potential PET-OMat, first guess at the structure, which DFT may not use (20 atoms): 9 s on 4 vCPUs (AMD EPYC).", "The learned potential PET-OMat, screening and relaxations of candidate slabs, 5 runs (at most 128 atoms): from 61 s (1 face) to 10 min (13 faces) on 16 vCPUs (AMD EPYC), summing to 20 min.", "r²SCAN+rVV10 single point, 15 runs: from 11 s (20 atoms, 60 k-points) to 7.6 min (100 atoms, 25 k-points, cell with vacuum) on 16 vCPUs (AMD EPYC), summing to 25 min.", "r²SCAN+rVV10 single point, 4 runs (20 atoms): from 18 s (3×3×3 k-mesh) to 38 s (28 k-points) on 4 vCPUs (AMD EPYC), summing to 2.0 min.", "r²SCAN+rVV10 single point (200 atoms, 15 k-points, cell with vacuum): 22 min on 32 vCPUs (Intel Xeon).", "r²SCAN+rVV10 relaxation in a fixed cell, 4 runs (cell with vacuum): from 27 s (40 atoms, 6 k-points, 6 steps) to 3.8 min (60 atoms, 8 k-points, 7 steps) on 16 vCPUs (AMD EPYC), summing to 6.0 min.", "r²SCAN+rVV10 single point with band energies (60 atoms, 12 k-points, bands at 14 k-points, cell with vacuum): 96 s on 16 vCPUs (AMD EPYC).", "r²SCAN+rVV10 single point with band energies, 2 runs (20 atoms, bands at 1 k-point): 15 s (16 k-points) and 19 s (3×3×3 k-mesh) on 4 vCPUs (AMD EPYC).", "HSE06 single point with band energies (20 atoms, 16 k-points, bands at 4 k-points): 1.9 min on 16 vCPUs (Intel Xeon).", "HSE06 single point (40 atoms, 6 k-points, cell with vacuum): 2.2 min on 16 vCPUs (AMD EPYC).", "Together these used 27 vCPU-hours.", "These runs were for 7 cuts of its faces together."]}}